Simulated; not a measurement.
{"formula": "Ca2Sn", "space_group": "Pnma", "property": "point defect", "of": {"defect": "Li on Ca's site", "site": ["Ca", "4c", 0.1574, 0.25, 0.5715]}, "method": {"name": "HSE06 supercell at one k-point, with the atoms held where r²SCAN left them after a search in PBEsol, and corrected for its size", "program": "VASP 6.6.1, with our DFT code for the band gap and the permittivities, and pydefect 0.10.1 for the correction"}, "notes": ["Only the nearest neighbours are listed, so longer bonds may be left out.", "A shallow level's depth isn't the hybrid's own, since the model takes its mass and permittivity from the study in r²SCAN."], "caution": "Some of these results are doubtful; see the notes after them.", "structure": {"cell": {"a": 7.926, "b": 5.067, "c": 9.532}, "sites": [["Ca", "4c", 0.0216, 0.25, 0.1839], ["Ca", "4c", 0.1574, 0.25, 0.5715], ["Sn", "4c", 0.2508, 0.25, 0.8921]], "relaxed_in": "r²SCAN", "starting_structure": "a calculated one from the Materials Project"}, "values": {"host_band_gap_eV": 0.39, "stable_charges": [0, -1], "transition_levels": [{"charges": "0/-1", "above_valence_band_eV": 0.0, "below_conduction_band_eV": 0.39, "kind": "shallow acceptor"}]}, "ground_state": {"method": "r²SCAN", "program": "our DFT code", "energy_above_hull_meV_per_atom": 0, "magnetic_order": "none"}, "notes_on_the_results": {"notes": ["Charges from +1 to −1 were calculated, in a supercell of 48 atoms whose images lie 12.4 Å apart. There, at one mean-value k-point, away from Γ, VASP relaxed nine defect structures with PBEsol, and then, with r²SCAN, the best at each charge that the defect held. A relaxation stops, often at its first step in the second functional, once it is predicted to gain under 4 meV more in the first or 8 meV in the second, and that gain is counted. One that runs out of steps may have up to 50 meV left. The size correction (after Kumagai and Oba) uses a static permittivity of 22 to 26 by axis, from our DFT code's perturbation theory with r²SCAN. That functional gives this crystal a direct gap of only 0.31 eV, so the permittivity is a rough one, from a coarse k-mesh that avoids the points of high symmetry. Of two sites it is on the one that is lowest at a charge of −1, by 0.31 eV in PBEsol. Its other charges were started only there, and on another site its levels may differ.", "VASP then ran HSE06 on two of the defect's structures and on the perfect cell, with the atoms held. Those are the states that were stable in r²SCAN or might become so, and the hybrid hasn't tested any other charge. The valence-band top is the perfect cell's highest level, moved by r²SCAN's step from its k-point to the true top, and the gap of 0.4 eV is HSE06's by our DFT code. These values leave out spin–orbit coupling, which hardly changes the ground state's gap.", "As the Fermi level rises through the gap, the defect's charge goes from 0 to −1. (0/−1) is shallow: no deeper state of its hole was found, and a hydrogen-like model with a calculated band mass of 0.36 free-electron masses binds it by under 0.01 eV. No positive state was found to be stable in the gap.", "Counting from the valence-band top, the study from r²SCAN's energies, in the same gap, has (0/−1) shallow, under 0.01 eV from the valence-band top by a hydrogen-like model.", "At a charge of −1, it has 4 Sn at 3.08 to 3.14 Å and 8 Ca at 3.55 to 3.74 Å, where Ca had 4 Sn at 3.14 to 3.24 Å and 8 Ca at 3.72 to 3.85 Å.", "In HSE06 some of the charge is in a band at a charge of 0, so that state is left out.", "These further numbers aren't settled. A state at a charge of 0 isn't counted, since some of the charge is in a band. If it is counted, then by HSE06's own states, at 0 and −1, (0/−1) lies 0.06 eV above the valence-band top. The energy of so spread a hole depends on the cell. At its one k-point, the perfect crystal's highest filled level lies 0.17 eV below the valence-band top, and the hole gains up to 0.09 eV by exchange with itself.", "The remaining notes are on the crystal's structure and ground state.", "In r²SCAN, a gap as narrow as this crystal's is often half the real one, or less."], "on_the_method": {"known_error": "Only two deep acceptors' levels were checked, which were 0.06 and 0.13 eV deeper than measured."}}, "run_times": {"this_property": ["Our DFT code, r²SCAN single point (12 atoms, 45 k-points): 11 s on 4 vCPUs (AMD EPYC).", "Our DFT code, HSE06 single point with band energies (12 atoms, 54 k-points, bands at 3 k-points): 4.5 min on 16 vCPUs (AMD EPYC).", "Our DFT code, r²SCAN single point with band energies (12 atoms, 54 k-points, bands at 4 k-points): 12 s on 4 vCPUs (AMD EPYC).", "Our DFT code, r²SCAN DFPT permittivity and Born charges with their ground state (12 atoms, 45 k-points): 3.5 min on 16 vCPUs (AMD EPYC).", "Our DFT code, r²SCAN DFPT Γ-point phonons with their ground state (12 atoms, 45 k-points): 17 min on 16 vCPUs (AMD EPYC).", "pydefect, finite-size charge corrections, 9 runs: 2 to 3 s each on 4 vCPUs (AMD EPYC), summing to 19 s.", "Its runs, timed or not, include those on the perfect crystal, and the semilocal search for the defect's structures."]}}